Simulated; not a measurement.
{"formula": "C15H8N2OS", "space_group": "P2_1", "property": "electric field gradients and quadrupole couplings", "method": {"name": "r²SCAN+rVV10", "program": "dft", "known_error": "In our tests on 74 crystals, 83 quadrupole couplings of various elements lay typically 10% from the measured ones, and within 25% four times in five, though small ones can be far off."}, "notes": ["The gradients are for atoms at rest. Vzz is the tensor's principal value of largest size. A coupling is the size of eQVzz/h, for the isotope's tabulated quadrupole moment Q (Stone, IAEA, INDC(NDS)-0833, 2021). A site's number counts its element's sites in the structure's order.", "Our tests had no ²H, and no ¹⁴N in a molecule. Where water or a CH₃, NH₃ or NH₄ group turns, a measured coupling is an average, and can be far smaller."], "caution": "The crystal's structure or ground state is in some doubt; see the notes after the results.", "structure": {"cell": {"a": 11.718, "b": 3.727, "c": 13.977, "beta": 106.89}, "sites": [["C", "2a", 0.0986, 0, 0.3494], ["C", "2a", 0.1075, 0.0498, 0.4491], ["C", "2a", 0.14, 0.6111, 0.0411], ["C", "2a", 0.1435, 0.688, 0.8689], ["C", "2a", 0.1886, 0.1195, 0.3091], ["C", "2a", 0.2008, 0.5788, 0.9669], ["C", "2a", 0.2031, 0.6634, 0.7969], ["C", "2a", 0.2094, 0.2192, 0.5104], ["C", "2a", 0.2902, 0.2866, 0.3679], ["C", "2a", 0.3008, 0.3319, 0.4691], ["C", "2a", 0.3178, 0.4459, 0.9934], ["C", "2a", 0.3204, 0.5382, 0.8231], ["C", "2a", 0.3354, 0.4366, 0.6465], ["C", "2a", 0.3771, 0.4312, 0.9212], ["C", "2a", 0.3921, 0.5389, 0.7513], ["H", "2a", 0.022, 0.8612, 0.3013], ["H", "2a", 0.0389, 0.9565, 0.4809], ["H", "2a", 0.0537, 0.7942, 0.851], ["H", "2a", 0.1605, 0.7529, 0.7212], ["H", "2a", 0.1782, 0.0763, 0.2306], ["H", "2a", 0.3588, 0.3778, 0.3358], ["H", "2a", 0.3612, 0.3598, 0.0695], ["H", "2a", 0.4682, 0.3352, 0.9396], ["O", "2a", 0.4979, 0.6228, 0.7781], ["N", "2a", 0.091, 0.6425, 0.1015], ["N", "2a", 0.2312, 0.2855, 0.6105], ["S", "2a", 0.4171, 0.5106, 0.562]], "relaxed_in": "r²SCAN+rVV10", "starting_structure": "a measured one from the Crystallography Open Database"}, "values": {"sites": {"C1": {"Vzz_1e21_V_per_m2": 2.98, "asymmetry": 0.04}, "C2": {"Vzz_1e21_V_per_m2": 2.72, "asymmetry": 0.32}, "C3": {"Vzz_1e21_V_per_m2": -3.63, "asymmetry": 0.03}, "C4": {"Vzz_1e21_V_per_m2": 3.32, "asymmetry": 0.3}, "C5": {"Vzz_1e21_V_per_m2": 3.43, "asymmetry": 0.12}, "C6": {"Vzz_1e21_V_per_m2": -2.22, "asymmetry": 0.44}, "C7": {"Vzz_1e21_V_per_m2": 3.38, "asymmetry": 0.16}, "C8": {"Vzz_1e21_V_per_m2": -2.17, "asymmetry": 0.47}, "C9": {"Vzz_1e21_V_per_m2": 2.54, "asymmetry": 0.37}, "C10": {"Vzz_1e21_V_per_m2": -2.58, "asymmetry": 0.12}, "C11": {"Vzz_1e21_V_per_m2": 3.11, "asymmetry": 0.27}, "C12": {"Vzz_1e21_V_per_m2": 2.6, "asymmetry": 0.45}, "C13": {"Vzz_1e21_V_per_m2": -2.11, "asymmetry": 0.11}, "C14": {"Vzz_1e21_V_per_m2": 3.16, "asymmetry": 0.09}, "C15": {"Vzz_1e21_V_per_m2": 4.35, "asymmetry": 0.14}, "H1": {"Vzz_1e21_V_per_m2": 2.89, "asymmetry": 0.05, "isotope": "2H", "quadrupole_coupling_size_MHz": 0.2, "highest_NQR_line_MHz": 0.152}, "H2": {"Vzz_1e21_V_per_m2": 2.89, "asymmetry": 0.05, "isotope": "2H", "quadrupole_coupling_size_MHz": 0.2, "highest_NQR_line_MHz": 0.152}, "H3": {"Vzz_1e21_V_per_m2": 2.75, "asymmetry": 0.07, "isotope": "2H", "quadrupole_coupling_size_MHz": 0.19, "highest_NQR_line_MHz": 0.146}, "H4": {"Vzz_1e21_V_per_m2": 2.83, "asymmetry": 0.07, "isotope": "2H", "quadrupole_coupling_size_MHz": 0.195, "highest_NQR_line_MHz": 0.15}, "H5": {"Vzz_1e21_V_per_m2": 2.85, "asymmetry": 0.06, "isotope": "2H", "quadrupole_coupling_size_MHz": 0.197, "highest_NQR_line_MHz": 0.151}, "H6": {"Vzz_1e21_V_per_m2": 2.85, "asymmetry": 0.07, "isotope": "2H", "quadrupole_coupling_size_MHz": 0.197, "highest_NQR_line_MHz": 0.151}, "H7": {"Vzz_1e21_V_per_m2": 2.72, "asymmetry": 0.07, "isotope": "2H", "quadrupole_coupling_size_MHz": 0.188, "highest_NQR_line_MHz": 0.144}, "H8": {"Vzz_1e21_V_per_m2": 2.85, "asymmetry": 0.05, "isotope": "2H", "quadrupole_coupling_size_MHz": 0.197, "highest_NQR_line_MHz": 0.15}, "O": {"Vzz_1e21_V_per_m2": -17.8, "asymmetry": 0.24, "isotope": "17O", "quadrupole_coupling_size_MHz": 11.0, "highest_NQR_line_MHz": 3.27}, "N1": {"Vzz_1e21_V_per_m2": -8.1, "asymmetry": 0.06, "Vzz_axis": "towards a neighbouring C", "isotope": "14N", "quadrupole_coupling_size_MHz": 4.0, "highest_NQR_line_MHz": 3.06}, "N2": {"Vzz_1e21_V_per_m2": -8.57, "asymmetry": 0.24, "Vzz_axis": "at 55° to its shortest bond (to C)", "isotope": "14N", "quadrupole_coupling_size_MHz": 4.23, "highest_NQR_line_MHz": 3.43}, "S": {"Vzz_1e21_V_per_m2": 15.5, "asymmetry": 0.63, "isotope": "33S", "quadrupole_coupling_size_MHz": 26.0, "highest_NQR_line_MHz": 13.8}}}, "ground_state": {"method": "r²SCAN+rVV10", "program": "dft", "energy_above_hull_meV_per_atom": 273, "magnetic_order": "none"}, "notes_on_the_results": {"notes": ["By Löwdin's projections, N1's p orbital along the axis of Vzz holds 1.49 electrons, and the two across it 1.11 each on average; N2's p orbital along the axis of Vzz holds 1.58 electrons, and the two across it 1.15 each on average. These counts move charge from anions to cations, so they compare only between sites with like neighbours, and to about 0.03 electron. In our tests such counts followed large changes of a gradient, but not always those of about 10%.", "The remaining notes are on the crystal's structure and ground state.", "In our tests on crystals of molecules, so narrow a gap in r²SCAN+rVV10 was typically 25 to 40% narrower than HSE06's, which may itself be too narrow."]}, "run_times": {"this_property": ["r²SCAN+rVV10 single point with electric field gradients (54 atoms, 72 k-points): 70 s on 16 vCPUs (Intel Xeon).", "r²SCAN+rVV10 single point (54 atoms, 72 k-points): 74 s on 16 vCPUs (Intel Xeon).", "Together these used 38 vCPU-minutes."]}}